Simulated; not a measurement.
{"formula": "Rh2CoSn", "space_group": "I4/mmm", "property": "Bader charges", "method": {"name": "r²SCAN, with Bader's analysis of the density", "program": "our DFT code", "known_error": "In our tests on over 100 crystals, our DFT code's and VASP's mean charges of an element differed by 0.01 e in the median, and by about 0.3 e at most, in perchlorates, where our DFT code's match a calculation with all the electrons."}, "notes": ["A Bader charge is not an oxidation state: in a salt it's usually smaller, and in an alloy it also counts how the atoms share the space.", "Our own script averages the atoms' charges, and gives any maximum of the density on a bond between two like atoms of a non-metal or metalloid to those atoms.", "Electrons between the atoms, as in an electride, count as an atom's unless the density has a maximum there.", "The values leave out spin–orbit coupling.", "The remaining notes are on the crystal's structure and ground state.", "r²SCAN puts the magnetic metals Cr, Fe and Co too low in energy beside many of their compounds, so one that has been made can seem unstable, most of all where that element is among its competing phases.", "r²SCAN can give a metal moments that are too large, or that the real one lacks, and can choose the wrong order."], "structure": {"cell": {"a": 4.29, "c": 6.389}, "sites": [["Rh", "4d", 0, 0.5, 0.25], ["Co", "2a", 0, 0, 0], ["Sn", "2b", 0, 0, 0.5]], "relaxed_in": "r²SCAN", "starting_structure": "a calculated one from the Materials Project"}, "values": {"mean_charges_e": {"Rh": -0.62, "Co": 0.44, "Sn": 0.79}, "mean_basin_volumes_Å3": {"Rh": 16.6, "Co": 11.0, "Sn": 14.4}}, "ground_state": {"method": "r²SCAN", "program": "our DFT code", "energy_above_hull_meV_per_atom": 15, "magnetic_order": "ferromagnetic"}, "run_times": {"this_property": ["Our DFT code, r²SCAN single point with Bader charges (4 atoms, 3,888 k-points, spin-polarised): 83 s on 4 vCPUs (AMD EPYC)."]}}